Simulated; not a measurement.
{"formula": "In3CrZr3S8", "space_group": "P2_1/m", "property": "altermagnetism and spin splitting", "method": {"name": "r²SCAN", "program": "dft", "known_error": "Its classing of a given order agreed with a second analysis for all 137 antiferromagnets in our tests, so it is as sure as the calculated order and structure."}, "notes": ["The remaining notes are on the crystal's structure and ground state.", "Without a U, r²SCAN can turn an insulating sulfide or selenide with moments into a metal, as r²SCAN did GaV₄S₈ in our tests, though most such metals had no gap in HSE06 either.", "r²SCAN can give a metal moments that are too large, or that the real one lacks, and can choose the wrong order."], "caution": "The crystal's structure or ground state is in some doubt; see the notes after the results.", "values": {"is_altermagnet": false, "largest_spin_moment_within_a_sphere_μB": 2.73}, "structure": {"cell": {"a": 9.024, "b": 7.205, "c": 11.438, "beta": 105.65}, "sites": [["In", "2a", 0, 0, 0], ["In", "2d", 0.5, 0, 0.5], ["In", "2e", 0.2101, 0.25, 0.2403], ["Cr", "2e", 0.7493, 0.25, 0.2505], ["Zr", "2b", 0.5, 0, 0], ["Zr", "2c", 0, 0, 0.5], ["Zr", "2e", 0.2493, 0.25, 0.7441], ["S", "2e", 0.2105, 0.25, 0.5136], ["S", "2e", 0.2932, 0.25, 0.9774], ["S", "2e", 0.7106, 0.25, 0.0284], ["S", "2e", 0.7882, 0.25, 0.4722], ["S", "4f", 0.0502, 0.5109, 0.7331], ["S", "4f", 0.45, 0.5113, 0.7668]], "relaxed_in": "r²SCAN", "starting_structure": "a calculated one from the Alexandria database"}, "ground_state": {"method": "r²SCAN", "program": "dft", "energy_above_hull_meV_per_atom": 73, "magnetic_order": "antiferromagnetic", "kind_of_order_is_decided_in_this_method": false}, "notes_on_the_results": {"notes": ["In the calculated order, spins are opposed in 1/3 of the Cr–Cr pairs at 7.21 Å and in all at 8.93 Å. The real crystal's pattern can be another.", "It isn't an altermagnet, since a translation takes one spin's atoms to the other's, which makes the two spins' bands the same at every k-point. None of the orders that were searched is one.", "The remaining notes are on the crystal's structure and ground state.", "The crystal's relaxation began in space group R-3m with 15 atoms in the primitive cell, and didn't keep that symmetry.", "The magnetic order is undecided, since the lowest states are too close to rank with confidence.", "Against the structure on which the magnetic orders were first compared, the lowest one's relaxation strains the crystal by up to 1.5% and shifts atoms by up to 0.34 Å.", "The ground state's Fermi level lies about 0.7 eV above a gap of about 0.7 eV, with 8 electrons between them for every 60 atoms."]}}